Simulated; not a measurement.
{"formula": "C13H17ClN4O4", "space_group": "P2_1", "property": "orbital make-up of the electronic states", "method": {"name": "r²SCAN+rVV10, with Löwdin's projections of the states", "program": "our DFT code", "known_error": "In our tests on 61 crystals, our DFT code and VASP agreed within 0.05 eV on a centre and 1 point on a share nine times in ten, but another choice of orbitals often changes a share by 10 to 60% of itself, and typically moves a centre by 0.1 eV, or by 0.3 for an early metal's d and 0.7 for a metal's p."}, "notes": ["Our DFT code projects the states on free atoms' orbitals, made orthogonal by Löwdin's method, and our own script averages over energy, so counts and shares are approximate.", "A shell's centre is the mean energy of the middle 80% of its filled states, over all its element's atoms, and its marks are the means around their 10% and 90% points. Its count includes its share of the bonds, so a formally empty shell has one too.", "Energies are from the valence-band top, and states are counted down to −12 eV. A shell may have gaps between its marks, so its centre is a mean and needn't be a level. Weight in a distant band can pull a mark far out, and the centre too.", "The shares of the highest filled and the lowest empty state are means over any states that are degenerate with them. Those within 0.3 eV can differ, since a flatter band nearby can outweigh that state.", "The rest of the states lies in shells that aren't named, such as most elements' outer s, or in no orbital, as between the atoms.", "The remaining notes are on the crystal's structure and ground state.", "In a crystal of molecules, the gap in r²SCAN+rVV10 was typically 35 to 45% narrower than by G₀W₀ in our tests."], "caution": "Some of these results are doubtful; see the notes after them.", "values": {"filled_shells": {"C 2p": {"electrons_per_atom": 2.6, "centre_eV": -5.32, "lower_mark_eV": -9.2, "upper_mark_eV": -1.9}, "H 1s": {"electrons_per_atom": 0.7, "centre_eV": -5.37, "lower_mark_eV": -9.9, "upper_mark_eV": -2.0}, "O 2p": {"electrons_per_atom": 4.7, "centre_eV": -3.55, "lower_mark_eV": -8.0, "upper_mark_eV": -0.7}, "N 2p": {"electrons_per_atom": 3.3, "centre_eV": -4.92, "lower_mark_eV": -10.1, "upper_mark_eV": -1.2}, "Cl 3p": {"electrons_per_atom": 5.2, "centre_eV": -2.35, "lower_mark_eV": -5.5, "upper_mark_eV": -1.4}}, "shares_within_0.3_eV_of_the_valence_band_top_percent": {"C 2p": 42, "N 2p": 33, "O 2p": 19, "H 1s": 3, "Cl 3p": 2, "the rest": 2}, "shares_within_0.3_eV_of_the_conduction_band_bottom_percent": {"C 2p": 56, "N 2p": 38, "H 1s": 1, "the rest": 5}, "shares_of_the_highest_filled_state_percent": {"C 2p": 43, "N 2p": 37, "O 2p": 12, "Cl 3p": 3, "H 1s": 2, "the rest": 2}, "shares_of_the_lowest_empty_state_percent": {"C 2p": 55, "N 2p": 38, "H 1s": 2, "the rest": 5}}, "structure": {"cell": {"a": 4.765, "b": 16.078, "c": 8.946, "beta": 96.73}, "sites": [["C", "2a", 0.0229, 0, 0.0678], ["C", "2a", 0.0447, 0.6943, 0.62], ["C", "2a", 0.1148, 0.5793, 0.289], ["C", "2a", 0.1265, 0.4862, 0.3209], ["C", "2a", 0.151, 0.1418, 0.0175], ["C", "2a", 0.2427, 0.5833, 0.1417], ["C", "2a", 0.2299, 0.9892, 0.1852], ["C", "2a", 0.2684, 0.9106, 0.276], ["C", "2a", 0.2853, 0.6511, 0.7073], ["C", "2a", 0.4139, 0.4639, 0.2718], ["C", "2a", 0.411, 0.0582, 0.2184], ["C", "2a", 0.4498, 0.3745, 0.2288], ["C", "2a", 0.4361, 0.8454, 0.2011], ["H", "2a", -0.037, 0.7428, 0.6884], ["H", "2a", 0.0356, 0.9543, 0.7545], ["H", "2a", 0.1235, 0.451, 0.9718], ["H", "2a", 0.1224, 0.1502, 0.4186], ["H", "2a", 0.0952, 0.1068, 0.7181], ["H", "2a", 0.0647, 0.8847, 0.2967], ["H", "2a", 0.1123, 0.7241, 0.5204], ["H", "2a", 0.195, 0.5009, 0.5395], ["H", "2a", 0.2544, 0.6123, 0.3747], ["H", "2a", 0.2564, 0.2972, 0.0795], ["H", "2a", 0.3436, 0.6427, 0.1226], ["H", "2a", 0.3798, 0.9255, 0.3863], ["H", "2a", 0.3699, 0.3702, 0.8344], ["H", "2a", 0.3125, 0.8153, 0.1059], ["H", "2a", 0.3495, 0.8657, 0.8179], ["H", "2a", 0.4593, 0.3376, 0.3328], ["H", "2a", 0.4183, 0.9805, 0.6383], ["O", "2a", 0.0898, 0.4623, 0.4679], ["O", "2a", 0.117, 0.2078, 0.9503], ["O", "2a", 0.2178, 0.3507, 0.1237], ["O", "2a", 0.4377, 0.5181, 0.1429], ["N", "2a", 0.016, 0.5728, 0.0109], ["N", "2a", 0.367, 0.1286, 0.1325], ["N", "2a", 0.3687, 0.5719, 0.6783], ["N", "2a", 0.4394, 0.688, 0.8213], ["Cl", "2a", 0.4554, 0.2643, 0.6646]], "relaxed_in": "r²SCAN+rVV10", "starting_structure": "a measured one from the Crystallography Open Database"}, "ground_state": {"method": "r²SCAN+rVV10", "program": "our DFT code", "energy_above_hull_meV_per_atom": 243, "magnetic_order": "none"}, "notes_on_the_results": {"notes": ["What a shell has below the lowest energy that is counted, as in the 2s bands of N, O and F, is left out, so its count can be short. That limit may run through a band here, so the marks and centres of N 2p may depend on it.", "The remaining notes are on the crystal's structure and ground state.", "Its volume ends 7% smaller than in the measured structure from which it began. The calculation leaves out thermal and zero-point expansion."]}, "run_times": {"this_property": ["Our DFT code, r²SCAN+rVV10 single point with density of states (78 atoms, 54 k-points, 336-point k-mesh for the density of states): 11 min on 16 vCPUs (Intel Xeon)."]}}